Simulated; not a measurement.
{"formula": "CdSiO3", "space_group": "P2_1/c", "property": "orbital make-up of the electronic states", "method": {"name": "r²SCAN, with Löwdin's projections of the states", "program": "our DFT code", "known_error": "In our tests on 61 crystals, our DFT code and VASP agreed within 0.05 eV on a centre and 1 point on a share nine times in ten, but another choice of orbitals often changes a share by 10 to 60% of itself, and typically moves a centre by 0.1 eV, or by 0.3 for an early metal's d and 0.7 for a metal's p."}, "notes": ["Our DFT code projects the states on free atoms' orbitals, made orthogonal by Löwdin's method, and our own script averages over energy, so counts and shares are approximate.", "A shell's centre is the mean energy of the middle 80% of its filled states, over all its element's atoms, and its marks are the means around their 10% and 90% points. Its count includes its share of the bonds, so a formally empty shell has one too.", "What a shell has below the lowest energy that is counted, as in the 2s bands of N, O and F, is left out, so its count can be short.", "In our tests against measurement (in arXiv:1505.05245 and arXiv:2007.11150), r²SCAN put the d states of Zn and Cd 1.6 to 3.2 eV too high.", "Energies are from the valence-band top, and states are counted down to −12 eV, or −17 for Cd 4d. A shell may have gaps between its marks, so its centre is a mean and needn't be a level. Weight in a distant band can pull a mark far out, and the centre too.", "The shares of the highest filled and the lowest empty state are means over any states that are degenerate with them. Those within 0.3 eV can differ, since a flatter band nearby can outweigh that state.", "The remaining notes are on the crystal's structure and ground state.", "The gap in r²SCAN is typically 20 to 30% too narrow, by our tests."], "caution": "Some of these results are doubtful; see the notes after them.", "values": {"filled_shells": {"Cd 4d": {"electrons_per_atom": 9.9, "centre_eV": -5.85, "lower_mark_eV": -6.4, "upper_mark_eV": -3.9}, "Si 3p": {"electrons_per_atom": 0.9, "centre_eV": -4.27, "lower_mark_eV": -7.1, "upper_mark_eV": -1.5}, "O 2p": {"electrons_per_atom": 5.2, "centre_eV": -2.54, "lower_mark_eV": -6.3, "upper_mark_eV": -0.4}}, "shares_within_0.3_eV_of_the_valence_band_top_percent": {"O 2p": 90, "Cd 4d": 7, "Si 3p": 1, "the rest": 2}, "shares_within_0.3_eV_of_the_conduction_band_bottom_percent": {"O 2p": 5, "Si 3p": 2, "the rest": 93}, "shares_of_the_highest_filled_state_percent": {"O 2p": 89, "Cd 4d": 9, "Si 3p": 1, "the rest": 2}, "shares_of_the_lowest_empty_state_percent": {"O 2p": 2, "Si 3p": 1, "the rest": 96}}, "structure": {"cell": {"a": 6.977, "b": 7.279, "c": 15.084, "beta": 94.83}, "sites": [["Cd", "4e", 0.0121, 0.1241, 0.2485], ["Cd", "4e", 0.2506, 0.6282, 0.5996], ["Cd", "4e", 0.2538, 0.1203, 0.6017], ["Si", "4e", 0.2385, 0.1615, 0.91], ["Si", "4e", 0.2393, 0.5891, 0.9103], ["Si", "4e", 0.4536, 0.6238, 0.3014], ["O", "4e", 0.0425, 0.1239, 0.8463], ["O", "4e", 0.0419, 0.6291, 0.8486], ["O", "4e", 0.2261, 0.1198, 0.0132], ["O", "4e", 0.2309, 0.6289, 0.0145], ["O", "4e", 0.2984, 0.1243, 0.4003], ["O", "4e", 0.3049, 0.6242, 0.2136], ["O", "4e", 0.3173, 0.1254, 0.2044], ["O", "4e", 0.415, 0.6979, 0.8664], ["O", "4e", 0.4155, 0.0548, 0.8657]], "relaxed_in": "r²SCAN", "starting_structure": "a measured one from the Crystallography Open Database"}, "ground_state": {"method": "r²SCAN", "program": "our DFT code", "energy_above_hull_meV_per_atom": 0, "magnetic_order": "none"}, "notes_on_the_results": {"notes": ["The rest of the states lies in shells that aren't named, such as most elements' outer s, or in no orbital, as between the atoms. At the conduction-band bottom it is so large that the named shells are a poor description. Most metals' empty p shells aren't projected on, so their neighbours' counts and shares take in part of that weight."]}, "run_times": {"this_property": ["Our DFT code, r²SCAN single point with density of states (60 atoms, 48 k-points, 256-point k-mesh for the density of states): 2.2 min on 16 vCPUs (AMD EPYC)."]}}